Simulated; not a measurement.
{"formula": "ZrNi3", "space_group": "P6_3/mmc", "property": "vacancy", "of": {"defect": "Zr vacancy", "ends_as": "Ni on Zr's site beside a vacancy of Ni", "charge": 0}, "method": {"name": "r²SCAN supercell, relaxed in a fixed cell", "program": "dft", "known_error": "In 25 pure metals the vacancy's energy was 0.3 eV from the measured one on average and up to 1.1 eV off; no alloy or metallic compound was checked, and of magnetic compounds only two oxides, whose O vacancies were 0.3 and 0.9 eV too high."}, "notes": ["It is in a supercell of 64 atoms that repeats every 10.0 Å.", "In the compound the chemical potential of Zr is at most its element's, and wherever it is lower, the vacancy costs less by as much."], "caution": "Some of these results are doubtful; see the notes after them.", "structure": {"cell": {"a": 5.269, "c": 4.267}, "sites": [["Zr", "2c", "1/3", "2/3", 0.25], ["Ni", "6h", 0.8448, 0.6896, 0.25]], "relaxed_in": "r²SCAN", "starting_structure": "a measured one from the Crystallography Open Database"}, "values": {"formation_energy_with_its_atom_put_in_its_element_eV": 4.57, "the_same_with_no_atom_moved_eV": 5.11, "element_as": "ω-Zr (space group P6/mmm, lower in r²SCAN than its usual form)", "change_of_net_moment_muB": null}, "ground_state": {"method": "r²SCAN", "program": "dft", "energy_above_hull_meV_per_atom": 0, "magnetic_order": "none"}, "notes_on_the_results": {"notes": ["Relaxing moves the nearest atoms: 12 Ni by 0.04 to 2.61 Å inwards. One Ni atom moves into the empty site and leaves its own, so the defect is an antisite beside a vacancy of Ni. The distances that shorten by 0.4 Å or more, to under 3.6 Å, are 2 Ni–Ni from 3.81 to 2.56 Å, 4 Ni–Ni from 4.60 to 2.60 Å and 1 Ni–Ni from 5.27 to 2.60 Å.", "A learned potential (PET-OMat) gave DFT its first guess. It also pushed the atoms around this vacancy to look for other minima, and the lowest that it reached in that way led DFT to the form that counts. Such a search can miss a still lower one. Also relaxed: the same site from its first guess, 0.34 eV higher (its largest move is Ni's 0.08 Å). That comparison is only on the relaxation's coarser k-points.", "It came out with a moment of 2.0 μB, which isn't settled, since r²SCAN gives false moments to some non-magnetic metals."]}, "run_times": {"this_property": ["The learned potential PET-OMat, relaxations of a supercell with a vacancy (63 atoms, 1 defect position): 31 s on 16 vCPUs (AMD EPYC).", "r²SCAN relaxation in a fixed cell, 4 runs (3×3×3 k-mesh): from 51 s (63 atoms, 4 steps) to 2.8 min (63 atoms, spin-polarised, 3 steps) on 16 vCPUs (AMD EPYC), summing to 6.0 min.", "r²SCAN single point, 7 runs (63 atoms, spin-polarised): from 95 s (3×3×3 k-mesh) to 12 min (6×6×6 k-mesh) on 16 vCPUs (AMD EPYC), summing to 26 min.", "r²SCAN single point, 2 runs (8 atoms): 6 s (216 k-points) and 20 s (1,728 k-points) on 4 vCPUs (AMD EPYC).", "Together these used 8.7 vCPU-hours.", "Its runs, timed or not, include those on the perfect crystal, but not any shared ones behind its element's energy."]}}